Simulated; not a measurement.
{"formula": "Rb2TiPoS2", "space_group": "Cmcm", "property": "spin–orbit splittings at the band edges", "method": {"name": "r²SCAN with spin–orbit coupling", "program": "dft", "known_error": "In our tests on 11 semiconductors with no atom heavier than tellurium, r²SCAN's split-off energies were typically 5% under the measured ones (in Carrier and Wei, arXiv:cond-mat/0403409), while its gaps are usually too narrow, and its spin splittings have had only one test against measurement (Sakano et al., arXiv:1205.3005)."}, "notes": ["The bands, and so the gap, were made self-consistent with spin–orbit coupling, with no atom moved.", "The crystal has an inversion, which with time reversal keeps every level twofold, so no band's spins are split.", "Coordinates of k are in the reciprocal axes of the conventional cell.", "The remaining notes are on the crystal's structure and ground state.", "Nearly all the compounds of Po from which the hull is built are copies of like elements' compounds, so a missing competing phase is likelier than usual.", "Without spin–orbit coupling, the gap in r²SCAN+rVV10 of a compound of Pb, Bi or Po can be far wider than the real one, as it is in PbTe and Bi₂Te₃.", "With spin–orbit coupling a gap in r²SCAN+rVV10 is usually too narrow, so it needn't be nearer the real one than the gap without."], "structure": {"cell": {"a": 11.879, "b": 9.536, "c": 6.57}, "sites": [["Rb", "8g", 0.1706, 0.1886, 0.25], ["Ti", "4c", 0, 0.5657, 0.25], ["Po", "4c", 0, 0.8474, 0.25], ["S", "8e", 0.3639, 0, 0]], "relaxed_in": "r²SCAN+rVV10", "starting_structure": "a guess, made by putting other elements into another crystal's structure, with its cell estimated from like compounds, by learned potentials and a fit to DFT's volumes"}, "values": {"r²SCAN_gap_without_the_coupling_eV": 0.87, "r²SCAN_gap_with_the_coupling_eV": 0.7, "valence_top_at": "zone-boundary point k = (1, 0, 0)", "conduction_bottom_at": "Γ", "valence_spin_splitting_meV": 0, "valence_spin_splitting_coefficient_α_eV_Å": 0, "conduction_spin_splitting_meV": 0, "conduction_spin_splitting_coefficient_α_eV_Å": 0}, "ground_state": {"method": "r²SCAN+rVV10", "program": "dft", "energy_above_hull_meV_per_atom": 0, "magnetic_order": "none"}, "notes_on_the_results": {"notes": ["Without the coupling, neither edge is a threefold level that lies clear of the other bands, so no split-off energy is given."]}, "run_times": {"this_property": ["r²SCAN single point, 2 runs (12 atoms): 10 s (24 k-points) and 26 s (96 k-points) on 4 vCPUs (Intel Xeon).", "r²SCAN single point with band energies (12 atoms, 72 k-points, bands at 70 k-points): 20 s on 16 vCPUs (Intel Xeon).", "r²SCAN single point with band energies (12 atoms, 72 k-points, bands at 8 k-points): 28 s on 4 vCPUs (Intel Xeon).", "r²SCAN+SOC single point with band energies (12 atoms, 36 k-points, with a search for the band edges over many further k-points): 2.7 min on 16 vCPUs (AMD EPYC).", "Together these used 53 vCPU-minutes."]}}